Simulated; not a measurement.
{"formula": "Ca3Mn2Ir2O12", "space_group": "P1", "property": "orbital make-up of the electronic states", "method": {"name": "r²SCAN+U (U = 1.7 eV on Mn), with Löwdin's projections of the states", "program": "our DFT code", "known_error": "In our tests on eleven compounds of Cr to Ni, VASP's U, which acts on other orbitals than our DFT code's, gave the d states 1 to 9 points more of the valence edge, in one made the lowest empty state another band's, and moved the d states' centre up by up to 0.4 eV and the anion's p down by up to 0.6 in the five where those were compared, while another choice of orbitals often changes a share by 10 to 60% of itself."}, "notes": ["Our DFT code projects the states on free atoms' orbitals, made orthogonal by Löwdin's method, and our own script averages over energy, so counts and shares are approximate.", "A shell's centre is the mean energy of the middle 80% of its filled states, over all its element's atoms, and its marks are the means around their 10% and 90% points. Its count includes its share of the bonds, so a formally empty shell has one too.", "What a shell has below the lowest energy that is counted, as in the 2s bands of N, O and F, is left out, so its count can be short.", "Energies are from the Fermi level, and states are counted down to −12 eV. A shell may have gaps between its marks, so its centre is a mean and needn't be a level. Weight in a distant band can pull a mark far out, and the centre too.", "The U lowers the filled states of the shell that it acts on and raises the empty ones, so these figures depend on its size.", "Densities of states are of both spins, and are converged to about 5%, except beside narrow peaks and in dips. Those at the Fermi level are averaged over about 0.1 eV, so beside a steep edge they take in its tail.", "The rest of the states lies in shells that aren't named, such as most elements' outer s, or in no orbital, as between the atoms. Most metals' empty p shells aren't projected on, so their neighbours' counts and shares take in part of that weight.", "The empty d shell of Ca is projected on for the shares, and not for the counts.", "The d shell of Ca is wide enough to take in part of the neighbours' states, so its weight at the Fermi level can be too high.", "These states are calculated without spin–orbit coupling, which would split Ir 5d.", "The remaining notes are on the crystal's structure and ground state.", "The magnetic orders were compared without spin–orbit coupling, which is strong on Ir, and can change which is lowest.", "r²SCAN+U can choose the wrong magnetic order, or give one to a crystal that really has none."], "caution": "The crystal's structure or ground state is in some doubt; see the notes after the results.", "values": {"filled_shells": {"Mn 3d": {"electrons_per_atom": 4.8, "centre_eV": -4.6, "lower_mark_eV": -6.8, "upper_mark_eV": -1.6}, "Ir 5d": {"electrons_per_atom": 6.2, "centre_eV": -5.03, "lower_mark_eV": -7.4, "upper_mark_eV": -0.7}, "O 2p": {"electrons_per_atom": 5.0, "centre_eV": -3.74, "lower_mark_eV": -6.9, "upper_mark_eV": -1.4}}, "states_at_the_fermi_level_per_eV_per_atom": 0.17, "mean_states_per_eV_per_atom_in_ranges_from_the_fermi_level": {"−1.5 to 0 eV": 0.34, "−0.3 to 0 eV": 0.17, "0 to 0.3 eV": 0.22, "0 to 1.5 eV": 0.28}, "shares_at_the_fermi_level_percent": {"O 2p": 43, "Ir 5d": 36, "Mn 3d": 15, "Ca 3d": 1, "the rest": 5}, "states_at_the_fermi_level_per_eV_per_atom_of_its_element": {"Ca 3d": 0.016, "Mn 3d": 0.25, "Ir 5d": 0.59, "O 2p": 0.12}}, "structure": {"cell": {"a": 5.271, "b": 5.382, "c": 7.546, "alpha": 90.12, "beta": 90.05, "gamma": 90.73}, "sites": [["Ca", "1a", 0, 0, 0], ["Ca", "1a", 0.0189, 0.9006, 0.4987], ["Ca", "1a", 0.4945, 0.3981, 0.4999], ["Mn", "1a", 0.0066, 0.4502, 0.242], ["Mn", "1a", 0.5118, 0.9423, 0.7553], ["Ir", "1a", 0.0079, 0.4506, 0.7567], ["Ir", "1a", 0.5113, 0.944, 0.2416], ["O", "1a", 0.1011, 0.4373, 0.9993], ["O", "1a", 0.2124, 0.1541, 0.7095], ["O", "1a", 0.2132, 0.1528, 0.288], ["O", "1a", 0.2992, 0.6632, 0.6948], ["O", "1a", 0.2981, 0.6588, 0.3026], ["O", "1a", 0.4249, 0.9114, -0.0017], ["O", "1a", 0.59, 0.9748, 0.4984], ["O", "1a", 0.715, 0.2433, 0.2012], ["O", "1a", 0.7152, 0.2402, 0.7974], ["O", "1a", 0.8191, 0.7544, 0.2169], ["O", "1a", 0.8201, 0.7576, 0.7812], ["O", "1a", 0.923, 0.4606, 0.4996]], "relaxed_in": "r²SCAN+U (U = 1.7 eV on Mn)", "starting_structure": "a calculated one from the Materials Project"}, "ground_state": {"method": "r²SCAN+U", "program": "our DFT code", "energy_above_hull_meV_per_atom": 101, "magnetic_order": "ferrimagnetic"}, "notes_on_the_results": {"notes": ["Within 1.5 eV of the Fermi level the density of states, per eV and atom and averaged over about 0.1 eV, is highest (0.60) at the lower end of that range. Unaveraged, it is under 0.002, as in a gap or a very light band, from about +1.48 to +1.68 eV.", "The remaining notes are on the crystal's structure and ground state.", "The electrons with a U may settle in several states, and this is the lowest that a search found in this cell.", "The crystal comes out as a metal with its U, which suits insulators: a U favours moments, and an order of charges or orbitals that would open a gap can be missed."]}, "run_times": {"this_property": ["Our DFT code, r²SCAN+U single point with density of states, 2 runs (19 atoms, 245 k-points, 1,404-point k-mesh for the density of states, spin-polarised): 6.9 to 8.0 min each on 16 vCPUs (AMD EPYC).", "Of these, the runs added for the analysis of the shells (methods run: r²SCAN+U) used 2.1 vCPU-hours.", "Of these, the runs added for the analysis of the Fermi level (methods run: r²SCAN+U) used 1.8 vCPU-hours.", "A calculation may also rest on runs that weren't added for it."]}}